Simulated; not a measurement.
{"material": "α-FeSi₂ on 4H-SiC(0001)", "family": "contacts to silicon carbide", "design": {"semiconductor": "4H-SiC", "face": "(0001)", "contact": "alpha-FeSi2"}, "name": "α-FeSi₂ on 4H-SiC(0001)", "semiconductor": "4H-SiC", "semiconductor_face": "(0001)", "contact": "alpha-FeSi2", "contact_structure": "tetragonal", "contact_space_group": "P4/mmm", "spin": "none, so any magnetic order is left out", "terminating_element": null, "segregated_element": null, "method": "Periodic cells of alternating semiconductor and contact, each with two interfaces and its own orientation of the contact, which takes the strain. The learned potential PET-MAD chose each cell's endings and arrangement. Our DFT code then relaxed all but the semiconductor's middle in r²SCAN (PAW, 480 eV). A barrier joins r²SCAN's Fermi level to the bulk's HSE06 band edges through the electrostatic potential in that middle, with spin–orbit coupling in the valence edge. It is the named face's, and the interface energy is the mean of that face's and the opposite one's. The interface energy is against the bulk semiconductor and the strained contact, whose strain energy is the learned potential's, at the chemical potentials given, which are in the middle of any range that is left free, and against the pure element for any added atoms. That with no reservoir has each cell at the potentials that favour it least, of those that the two crystals allow. A relaxation has settled once its forces are under 0.12 eV/Å and the next step promises under 0.03 eV, or once they are under 0.35 eV/Å and two steps have gained under 0.03 eV.", "check_against_measurements": {"summary": "This method failed its comparison with measurements on such contacts. Against 8 published barriers of cleanly laid or reacted contacts on bare 6H-SiC, it was 0.39 eV off (root mean square), and 0.18 eV too high on average. Seven more, on oxygen-covered 3C-SiC, were 0.71 eV too low. Over all 15, the difference between two contacts was 0.51 eV off, which is worse than the 0.41 eV of predicting none, and had the right sign in only 12 of 23 pairs that differ by 0.2 eV or more. Most compounds, and interface energies, are unchecked. The calculated gaps are 0.11 to 0.14 eV under the measured ones in Hara's thesis (Kyoto University). So these values are this method's, and aren't known to be a real contact's.", "properties": {}}, "notes": ["on this polar face the barrier is rough, as the potential's slope in the semiconductor's middle is followed in a straight line to the face", "every interface is clean and at 0 K; the search lets the outer 3 to 4 Å of each crystal mix, which for a reactive metal can take up most or all of the contact, as that may be only 11 Å thick", "the search is short and can miss the lowest arrangement, and the barriers have no image lowering or band bending", "the k-mesh is shifted to leave out the zone's centre, so states at a band's very edge aren't sampled; a negative barrier means that the Fermi level lies in the band, and its size is rough", "VASP supplied the band edges' small steps from the k-mesh to the true extrema, and the spin–orbit shift", "the search could add or remove outer atoms, so the element that meets the contact needn't be the one that usually ends this face"], "electron_barrier_eV": 1.2, "hole_barrier_eV": 1.93, "hse06_band_gap_eV": 3.14, "interface_energy_J_per_m2": 1.28, "interface_energy_with_no_reservoir_J_per_m2": 1.36, "values_are": "means over the cells", "cells_without_a_result": 0, "barrier_standard_error_eV": 0.28, "barrier_standard_error_is": "from these cells' scatter", "chemical_potentials_against_the_elements_eV": {"Si": -0.16, "C": -0.55, "Fe": -0.32}, "cells": [{"contact_face": "(001)", "contact_strains_percent": [0.3, -0.7], "area_angstrom2": 57.4, "formula": "C56Fe24Si102", "electron_barrier_eV": 1.44, "hole_barrier_eV": 1.69, "interface_energy_J_per_m2": 1.14, "rough_electron_barrier_at_the_opposite_face_eV": 1.04, "k_mesh": [6, 4, 1], "largest_force_eV_per_angstrom": 0.092, "relaxation_settled": true, "thickest_mixed_layer_angstrom": 0.0, "contact_atoms": 63, "contact_atoms_over_3.6_angstrom_from_the_semiconductors": 40, "structure_from_the_learned_potential": {"lattice_angstrom": [[0.0, 5.327, 0.0], [-10.765, -2.664, 0.0], [2.5, 2.593, 35.479]], "species": ["Si", "Si", "Si", "Si", "Si", "Si", "Si", "Si", "Fe", "Fe", "Fe", "Fe", "Fe", "Fe", "Fe", "Fe", "Si", "Si", "Si", "Si", "Si", "Si", "Si", "C", "C", "C", "C", "C", "C", "C", "Si", "Si", "Si", "Si", "Si", "Si", "Si", "C", "C", "C", "C", "C", "C", "C", "Si", "Si", "Si", "Si", "Si", "Si", "Si", "C", "C", "C", "C", "C", "C", "C", "Si", "Si", "Si", "Si", "Si", "Si", "Si", "C", "C", "C", "C", "C", "C", "C", "Si", "Si", "Si", "Si", "Si", "Si", "Si", "C", "C", "C", "C", "C", "C", "C", "Si", "Si", "Si", "Si", "Si", "Si", "Si", "C", "C", "C", "C", "C", "C", "C", "Si", "Si", "Si", "Si", "Si", "Si", "Si", "C", "C", "C", "C", "C", "C", "C", "Si", "Si", "Si", "Si", "Si", "Si", "Si", "C", "C", "C", "C", "C", "C", "C", "Si", "Si", "Si", "Si", "Si", "Si", "Si", "Si", "Si", "Si", "Si", "Si", "Si", "Si", "Fe", "Fe", "Fe", "Fe", "Fe", "Fe", "Fe", "Fe", "Si", "Si", "Si", "Si", "Si", "Si", "Si", "Si", "Si", "Si", "Si", "Si", "Si", "Si", "Si", "Si", "Fe", "Fe", "Fe", "Fe", "Fe", "Fe", "Fe", "Fe", "Si", "Si", "Si", "Si", "Si", "Si", "Si", "Si"], "cartesian_positions_angstrom": [[-7.487, -0.881, -12.562], [-4.811, -0.88, -12.56], [-10.201, -0.88, -12.532], [-2.104, 4.449, -12.53], [-2.084, 1.78, -12.505], [-10.22, 1.78, -12.506], [-4.786, 1.778, -12.47], [-7.515, 1.778, -12.471], [-8.872, -2.175, -11.229], [-3.43, 3.153, -11.226], [-3.429, 0.411, -11.207], [-8.875, 0.409, -11.211], [-6.151, 3.153, -11.183], [-6.152, 0.406, -11.172], [-0.765, 0.449, -11.107], [-0.773, 3.112, -11.106], [-4.742, -0.889, -9.811], [-7.562, -0.888, -9.812], [-2.516, 1.797, -9.751], [-1.971, 4.454, -9.751], [-10.331, -0.874, -9.752], [-9.785, 1.795, -9.752], [-6.142, 1.784, -9.568], [-4.639, -0.892, -7.899], [-7.666, -0.893, -7.9], [-2.992, 1.782, -7.889], [-9.312, 1.782, -7.89], [-1.612, 4.441, -7.874], [-10.692, -0.887, -7.874], [-6.151, 1.785, -7.778], [-7.741, 0.878, -7.266], [-4.562, 0.878, -7.265], [-0.048, 3.542, -7.242], [-1.491, 0.878, -7.242], [-9.203, -1.784, -7.233], [-3.101, 3.544, -7.233], [-6.152, 3.578, -7.205], [-1.521, 0.885, -5.353], [-9.216, -1.78, -5.348], [-10.782, 0.885, -5.353], [-6.152, 3.561, -5.334], [-7.705, 0.887, -5.369], [-3.087, 3.548, -5.348], [-4.597, 0.887, -5.368], [-10.759, -0.89, -4.719], [-7.692, -0.885, -4.715], [-9.237, 1.773, -4.722], [-4.611, -0.885, -4.714], [-6.152, 1.772, -4.732], [-1.544, 4.438, -4.719], [-3.066, 1.774, -4.722], [-10.765, -0.888, -2.836], [-7.69, -0.888, -2.836], [-9.227, 1.776, -2.836], [-4.614, -0.888, -2.836], [-6.152, 1.776, -2.836], [-1.538, 4.44, -2.836], [-3.076, 1.776, -2.836], [-9.227, 0.0, -2.205], [-6.152, 0.0, -2.205], [-7.69, 2.664, -2.205], [-3.076, 0.0, -2.205], [-4.614, 2.664, -2.205], [0.0, 0.0, -2.205], [-1.538, 2.664, -2.205], [-9.227, 0.0, -0.312], [-6.152, 0.0, -0.312], [-7.69, 2.664, -0.312], [-3.076, 0.0, -0.312], [-4.614, 2.664, -0.312], [0.0, 0.0, -0.312], [-1.538, 2.664, -0.312], [-10.765, -0.888, 0.312], [-7.69, -0.888, 0.312], [-9.227, 1.776, 0.312], [-4.614, -0.888, 0.312], [-6.152, 1.776, 0.312], [-1.538, 4.44, 0.312], [-3.076, 1.776, 0.312], [-10.765, -0.888, 2.199], [-7.69, -0.888, 2.199], [-9.227, 1.776, 2.199], [-4.614, -0.888, 2.199], [-6.152, 1.776, 2.199], [-1.538, 4.44, 2.199], [-3.076, 1.776, 2.199], [-1.538, 0.888, 2.83], [-9.227, -1.776, 2.83], [-10.765, 0.888, 2.83], [-6.152, 3.552, 2.83], [-7.69, 0.888, 2.83], [-3.076, 3.552, 2.83], [-4.614, 0.888, 2.83], [-1.536, 0.892, 4.722], [-9.224, -1.777, 4.729], [-10.762, 0.892, 4.729], [-6.154, 3.55, 4.729], [-7.689, 0.885, 4.737], [-3.077, 3.556, 4.723], [-4.616, 0.892, 4.729], [-10.761, -0.886, 5.342], [-7.689, -0.894, 5.358], [-9.223, 1.778, 5.358], [-4.618, -0.886, 5.341], [-6.155, 1.778, 5.359], [-1.539, 4.444, 5.339], [-3.074, 1.78, 5.339], [-3.068, 1.783, 7.228], [-1.544, 4.446, 7.228], [-4.622, -0.885, 7.231], [-10.755, -0.885, 7.231], [-7.689, -0.901, 7.261], [-9.224, 1.78, 7.262], [-6.153, 1.779, 7.263], [-3.088, 0.007, 7.844], [-1.523, 2.67, 7.843], [-4.6, 2.669, 7.859], [-0.012, 5.333, 7.859], [-6.157, -0.001, 7.873], [-9.22, 0.0, 7.872], [-7.688, 2.656, 7.922], [-3.117, 0.01, 9.737], [-1.498, 2.674, 9.736], [-4.567, 2.668, 9.755], [-0.047, 0.004, 9.756], [-6.166, -0.001, 9.767], [-9.214, -0.002, 9.765], [-7.69, 2.632, 9.891], [-3.002, 1.774, 10.366], [-1.612, 4.438, 10.367], [-10.73, -0.892, 10.382], [-4.65, -0.892, 10.383], [-9.316, 1.754, 10.427], [-6.063, 1.755, 10.428], [-7.69, -0.882, 10.447], [-2.445, 1.712, 12.697], [-2.154, 4.375, 12.696], [-4.985, -0.946, 12.741], [-10.381, -0.945, 12.74], [-10.025, 1.701, 12.753], [-5.336, 1.702, 12.755], [-7.684, -0.905, 12.819], [-3.647, 3.057, 14.124], [-0.958, 0.394, 14.124], [-3.646, 0.384, 14.126], [-0.958, 3.047, 14.125], [-6.319, 3.088, 14.242], [-9.049, 3.089, 14.243], [-9.051, 0.359, 14.262], [-6.317, 0.359, 14.262], [-7.682, 1.726, 15.485], [-2.31, 4.386, 15.48], [-2.292, 1.723, 15.481], [-4.976, 1.728, 15.513], [-10.39, 1.727, 15.511], [-4.986, -0.943, 15.533], [-10.383, -0.942, 15.533], [-7.681, -0.943, 15.576], [-2.301, 4.378, 17.838], [-4.985, -0.95, 17.866], [-7.686, -0.95, 17.882], [-10.391, -0.95, 17.864], [-2.304, 1.713, 17.84], [-4.985, 1.714, 17.856], [-7.684, 1.715, 17.842], [-10.388, 1.715, 17.851], [-3.643, 0.379, 19.235], [-6.338, 0.382, 19.245], [-9.036, 0.385, 19.237], [-0.961, 3.049, 19.236], [-3.643, 3.049, 19.234], [-6.338, 3.046, 19.246], [-9.036, 3.044, 19.24], [-0.961, 0.38, 19.238], [-2.304, 4.378, 20.641], [-4.991, -0.949, 20.64], [-7.693, -0.947, 20.624], [-10.373, -0.946, 20.612], [-2.302, 1.717, 20.603], [-4.989, 1.716, 20.601], [-7.695, 1.717, 20.612], [-10.376, 1.716, 20.625]]}, "structure_relaxed_in_r2scan": {"lattice_angstrom": [[0.0, 5.327, 0.0], [-10.765, -2.664, 0.0], [2.501, 2.595, 35.528]], "species": ["Si", "Si", "Si", "Si", "Si", "Si", "Si", "Si", "Fe", "Fe", "Fe", "Fe", "Fe", "Fe", "Fe", "Fe", "Si", "Si", "Si", "Si", "Si", "Si", "Si", "C", "C", "C", "C", "C", "C", "C", "Si", "Si", "Si", "Si", "Si", "Si", "Si", "C", "C", "C", "C", "C", "C", "C", "Si", "Si", "Si", "Si", "Si", "Si", "Si", "C", "C", "C", "C", "C", "C", "C", "Si", "Si", "Si", "Si", "Si", "Si", "Si", "C", "C", "C", "C", "C", "C", "C", "Si", "Si", "Si", "Si", "Si", "Si", "Si", "C", "C", "C", "C", "C", "C", "C", "Si", "Si", "Si", "Si", "Si", "Si", "Si", "C", "C", "C", "C", "C", "C", "C", "Si", "Si", "Si", "Si", "Si", "Si", "Si", "C", "C", "C", "C", "C", "C", "C", "Si", "Si", "Si", "Si", "Si", "Si", "Si", "C", "C", "C", "C", "C", "C", "C", "Si", "Si", "Si", "Si", "Si", "Si", "Si", "Si", "Si", "Si", "Si", "Si", "Si", "Si", "Fe", "Fe", "Fe", "Fe", "Fe", "Fe", "Fe", "Fe", "Si", "Si", "Si", "Si", "Si", "Si", "Si", "Si", "Si", "Si", "Si", "Si", "Si", "Si", "Si", "Si", "Fe", "Fe", "Fe", "Fe", "Fe", "Fe", "Fe", "Fe", "Si", "Si", "Si", "Si", "Si", "Si", "Si", "Si"], "cartesian_positions_angstrom": [[-7.493, -0.876, -12.563], [-4.808, -0.876, -12.563], [-10.208, -0.874, -12.548], [-2.096, 4.452, -12.547], [-2.092, 1.787, -12.529], [-10.211, 1.787, -12.527], [-4.789, 1.785, -12.496], [-7.512, 1.785, -12.494], [-8.881, -2.167, -11.24], [-3.421, 3.159, -11.24], [-3.421, 0.416, -11.235], [-8.88, 0.415, -11.234], [-6.151, 3.163, -11.193], [-6.15, 0.408, -11.185], [-0.768, 0.458, -11.114], [-0.768, 3.121, -11.111], [-4.728, -0.889, -9.813], [-7.57, -0.889, -9.812], [-2.504, 1.795, -9.762], [-1.964, 4.455, -9.757], [-10.34, -0.874, -9.756], [-9.801, 1.795, -9.763], [-6.155, 1.789, -9.585], [-4.634, -0.899, -7.892], [-7.669, -0.899, -7.892], [-2.99, 1.779, -7.889], [-9.313, 1.779, -7.89], [-1.61, 4.438, -7.869], [-10.694, -0.889, -7.868], [-6.152, 1.782, -7.785], [-7.741, 0.87, -7.271], [-4.563, 0.871, -7.271], [-0.045, 3.54, -7.24], [-1.493, 0.876, -7.239], [-9.206, -1.786, -7.233], [-3.097, 3.542, -7.233], [-6.151, 3.578, -7.213], [-1.52, 0.883, -5.344], [-9.216, -1.781, -5.34], [-10.783, 0.883, -5.345], [-6.151, 3.562, -5.332], [-7.705, 0.888, -5.364], [-3.088, 3.546, -5.34], [-4.598, 0.889, -5.364], [-10.759, -0.891, -4.721], [-7.691, -0.886, -4.719], [-9.236, 1.774, -4.725], [-4.612, -0.885, -4.719], [-6.152, 1.776, -4.736], [-1.544, 4.436, -4.721], [-3.067, 1.774, -4.725], [-10.765, -0.888, -2.836], [-7.69, -0.888, -2.836], [-9.227, 1.776, -2.836], [-4.614, -0.888, -2.836], [-6.152, 1.776, -2.836], [-1.538, 4.44, -2.836], [-3.076, 1.776, -2.836], [-9.227, 0.0, -2.205], [-6.152, 0.0, -2.205], [-7.69, 2.664, -2.205], [-3.076, 0.0, -2.205], [-4.614, 2.664, -2.205], [0.0, 0.0, -2.205], [-1.538, 2.664, -2.205], [-9.227, 0.0, -0.312], [-6.152, 0.0, -0.312], [-7.69, 2.664, -0.312], [-3.076, 0.0, -0.312], [-4.614, 2.664, -0.312], [0.0, 0.0, -0.312], [-1.538, 2.664, -0.312], [-10.765, -0.888, 0.312], [-7.69, -0.888, 0.312], [-9.227, 1.776, 0.312], [-4.614, -0.888, 0.312], [-6.152, 1.776, 0.312], [-1.538, 4.44, 0.312], [-3.076, 1.776, 0.312], [-10.765, -0.888, 2.199], [-7.69, -0.888, 2.199], [-9.227, 1.776, 2.199], [-4.614, -0.888, 2.199], [-6.152, 1.776, 2.199], [-1.538, 4.44, 2.199], [-3.076, 1.776, 2.199], [-1.538, 0.888, 2.83], [-9.227, -1.776, 2.83], [-10.765, 0.888, 2.83], [-6.152, 3.552, 2.83], [-7.69, 0.888, 2.83], [-3.076, 3.552, 2.83], [-4.614, 0.888, 2.83], [-1.535, 0.891, 4.715], [-9.224, -1.778, 4.721], [-10.762, 0.891, 4.723], [-6.154, 3.549, 4.721], [-7.689, 0.885, 4.733], [-3.077, 3.555, 4.715], [-4.616, 0.891, 4.723], [-10.76, -0.887, 5.343], [-7.689, -0.896, 5.361], [-9.224, 1.779, 5.362], [-4.618, -0.887, 5.342], [-6.154, 1.779, 5.362], [-1.539, 4.443, 5.339], [-3.073, 1.78, 5.34], [-3.065, 1.783, 7.217], [-1.548, 4.446, 7.217], [-4.622, -0.886, 7.22], [-10.755, -0.887, 7.22], [-7.689, -0.903, 7.255], [-9.227, 1.782, 7.257], [-6.15, 1.781, 7.257], [-3.093, 0.007, 7.845], [-1.519, 2.67, 7.845], [-4.594, 2.669, 7.864], [-0.019, 5.332, 7.864], [-6.157, 0.0, 7.873], [-9.22, 0.0, 7.873], [-7.688, 2.651, 7.931], [-3.122, 0.007, 9.725], [-1.49, 2.671, 9.725], [-4.557, 2.666, 9.752], [-0.054, 0.002, 9.753], [-6.164, -0.005, 9.752], [-9.213, -0.005, 9.752], [-7.689, 2.632, 9.894], [-2.989, 1.767, 10.373], [-1.623, 4.431, 10.373], [-10.723, -0.893, 10.389], [-4.654, -0.893, 10.388], [-9.322, 1.75, 10.439], [-6.054, 1.75, 10.439], [-7.688, -0.878, 10.449], [-2.429, 1.71, 12.699], [-2.178, 4.376, 12.699], [-4.984, -0.938, 12.744], [-10.388, -0.937, 12.744], [-10.044, 1.704, 12.757], [-5.327, 1.704, 12.756], [-7.688, -0.901, 12.813], [-3.658, 3.046, 14.102], [-0.95, 0.384, 14.102], [-3.643, 0.378, 14.113], [-0.964, 3.043, 14.112], [-6.323, 3.092, 14.232], [-9.049, 3.092, 14.232], [-9.056, 0.347, 14.25], [-6.315, 0.345, 14.248], [-7.685, 1.72, 15.47], [-2.307, 4.378, 15.48], [-2.298, 1.715, 15.479], [-4.99, 1.72, 15.506], [-10.383, 1.721, 15.505], [-4.99, -0.951, 15.526], [-10.382, -0.951, 15.524], [-7.686, -0.944, 15.567], [-2.299, 4.382, 17.842], [-4.988, -0.946, 17.866], [-7.685, -0.946, 17.882], [-10.389, -0.946, 17.864], [-2.306, 1.718, 17.841], [-4.993, 1.718, 17.854], [-7.682, 1.72, 17.838], [-10.38, 1.718, 17.853], [-3.646, 0.385, 19.251], [-6.337, 0.387, 19.261], [-9.035, 0.388, 19.25], [-0.962, 3.052, 19.253], [-3.645, 3.052, 19.25], [-6.337, 3.05, 19.261], [-9.035, 3.049, 19.251], [-0.962, 0.385, 19.254], [-2.308, 4.381, 20.668], [-4.991, -0.946, 20.67], [-7.69, -0.945, 20.654], [-10.37, -0.945, 20.642], [-2.304, 1.718, 20.634], [-4.988, 1.718, 20.635], [-7.695, 1.718, 20.642], [-10.377, 1.718, 20.651]]}}, {"contact_face": "(001)", "contact_strains_percent": [-0.7, -4.5], "area_angstrom2": 41.0, "formula": "C45Fe18Si79", "electron_barrier_eV": 1.52, "hole_barrier_eV": 1.62, "interface_energy_J_per_m2": 1.25, "rough_electron_barrier_at_the_opposite_face_eV": 1.31, "k_mesh": [6, 4, 1], "largest_force_eV_per_angstrom": 0.088, "relaxation_settled": true, "thickest_mixed_layer_angstrom": 0.0, "contact_atoms": 52, "contact_atoms_over_3.6_angstrom_from_the_semiconductors": 40, "structure_from_the_learned_potential": {"lattice_angstrom": [[0.0, 5.327, 0.0], [-7.689, -2.664, 0.0], [-2.05, -0.959, 38.116]], "species": ["Si", "Si", "Si", "Si", "Si", "Si", "Fe", "Fe", "Fe", "Fe", "Fe", "Fe", "Si", "Si", "Si", "Si", "Si", "C", "C", "C", "C", "C", "Si", "Si", "Si", "Si", "Si", "C", "C", "C", "C", "C", "Si", "Si", "Si", "Si", "Si", "C", "C", "C", "C", "C", "Si", "Si", "Si", "Si", "Si", "C", "C", "C", "C", "C", "Si", "Si", "Si", "Si", "Si", "C", "C", "C", "C", "C", "Si", "Si", "Si", "Si", "Si", "C", "C", "C", "C", "C", "Si", "Si", "Si", "Si", "Si", "C", "C", "C", "C", "C", "Si", "Si", "Si", "Si", "Si", "C", "C", "C", "C", "C", "Si", "Si", "Si", "Si", "Si", "C", "C", "C", "C", "C", "Si", "Si", "Si", "Si", "Si", "Si", "Si", "Si", "Si", "Si", "Fe", "Fe", "Fe", "Fe", "Fe", "Fe", "Si", "Si", "Si", "Si", "Si", "Si", "Si", "Si", "Si", "Si", "Si", "Si", "Fe", "Fe", "Fe", "Fe", "Fe", "Fe", "Si", "Si", "Si", "Si", "Si", "Si"], "cartesian_positions_angstrom": [[-1.536, 2.678, -15.124], [-4.115, 2.677, -15.06], [-6.651, 0.014, -15.058], [-6.651, 2.672, -15.029], [-4.115, 0.008, -15.03], [-1.537, 0.007, -15.012], [-2.824, 1.384, -13.743], [-0.252, 1.385, -13.742], [-0.252, 3.963, -13.721], [-2.825, 3.962, -13.722], [-5.38, 1.343, -13.594], [-5.386, -1.322, -13.592], [-1.538, 2.653, -12.3], [-7.078, 2.692, -12.25], [-3.688, 0.026, -12.25], [-4.204, 2.684, -12.234], [-6.561, 0.02, -12.234], [-3.158, 0.009, -10.408], [-7.61, 2.671, -10.407], [-1.54, 2.646, -10.398], [-6.215, 0.001, -10.363], [-4.554, 2.666, -10.364], [-1.539, 4.45, -9.872], [-4.65, -0.894, -9.743], [-6.117, 1.768, -9.744], [-3.063, 1.764, -9.735], [-0.016, 1.764, -9.735], [-1.537, 4.447, -7.94], [-4.627, -0.889, -7.866], [-6.14, 1.774, -7.866], [-3.07, 1.769, -7.862], [-0.008, 1.768, -7.862], [-0.006, 3.554, -7.257], [-3.069, 3.556, -7.258], [-1.538, 0.877, -7.239], [-4.61, 0.885, -7.227], [-6.156, -1.779, -7.227], [-1.538, 0.882, -5.35], [-6.152, -1.776, -5.343], [-7.693, 0.89, -5.36], [-3.072, 3.554, -5.36], [-4.613, 0.887, -5.343], [-7.692, -0.888, -4.724], [-4.611, -0.89, -4.722], [-6.154, 1.774, -4.722], [-1.538, 4.438, -4.722], [-3.074, 1.776, -4.724], [-7.69, -0.888, -2.836], [-4.614, -0.888, -2.836], [-6.152, 1.776, -2.836], [-1.538, 4.44, -2.836], [-3.076, 1.776, -2.836], [-6.152, 0.0, -2.205], [-3.076, 0.0, -2.205], [-4.614, 2.664, -2.205], [0.0, 0.0, -2.205], [-1.538, 2.664, -2.205], [-6.152, 0.0, -0.312], [-3.076, 0.0, -0.312], [-4.614, 2.664, -0.312], [0.0, 0.0, -0.312], [-1.538, 2.664, -0.312], [-7.69, -0.888, 0.312], [-4.614, -0.888, 0.312], [-6.152, 1.776, 0.312], [-1.538, 4.44, 0.312], [-3.076, 1.776, 0.312], [-7.69, -0.888, 2.199], [-4.614, -0.888, 2.199], [-6.152, 1.776, 2.199], [-1.538, 4.44, 2.199], [-3.076, 1.776, 2.199], [-1.538, 0.888, 2.83], [-6.152, -1.776, 2.83], [-7.69, 0.888, 2.83], [-3.076, 3.552, 2.83], [-4.614, 0.888, 2.83], [-1.535, 0.892, 4.728], [-6.151, -1.778, 4.733], [-7.688, 0.889, 4.726], [-3.078, 3.556, 4.728], [-4.614, 0.889, 4.726], [-7.686, -0.884, 5.352], [-4.617, -0.884, 5.352], [-6.151, 1.771, 5.352], [-1.537, 4.442, 5.341], [-3.076, 1.779, 5.342], [-1.532, 4.444, 7.23], [-3.079, 1.78, 7.23], [-6.15, 1.766, 7.251], [-4.616, -0.88, 7.252], [-7.685, -0.881, 7.252], [-1.546, 2.67, 7.853], [-3.066, 0.006, 7.854], [-7.683, 2.667, 7.858], [-4.618, 2.668, 7.859], [-6.151, -0.004, 7.909], [-7.673, 2.671, 9.745], [-4.632, 2.672, 9.746], [-1.571, 2.67, 9.749], [-3.043, 0.007, 9.748], [-6.152, -0.024, 9.872], [-1.49, 4.439, 10.369], [-3.124, 1.775, 10.37], [-4.539, -0.904, 10.418], [-0.075, 1.759, 10.417], [-6.152, 1.789, 10.422], [-3.53, 1.721, 12.712], [-1.071, 4.385, 12.713], [-0.728, 1.708, 12.748], [-3.869, -0.956, 12.75], [-6.146, 1.764, 12.785], [-2.302, 0.394, 14.11], [-2.302, 3.057, 14.111], [-4.859, 0.43, 14.242], [-7.434, 0.432, 14.243], [-7.437, -2.3, 14.261], [-4.856, 3.027, 14.262], [-6.145, -0.933, 15.523], [-1.029, 1.732, 15.538], [-3.572, -0.931, 15.538], [-3.569, 1.726, 15.556], [-1.033, 4.391, 15.556], [-6.144, 1.726, 15.618], [-1.025, 1.72, 17.894], [-3.582, 1.718, 17.904], [-6.15, 1.718, 17.93], [-1.024, 4.383, 17.903], [-3.583, -0.944, 17.893], [-6.152, -0.943, 17.888], [-2.302, 3.055, 19.304], [-4.867, 3.058, 19.309], [-7.432, -2.273, 19.318], [-2.302, 0.385, 19.306], [-4.868, 0.382, 19.313], [-7.432, 0.386, 19.32], [-1.021, 1.722, 20.716], [-3.585, 1.723, 20.685], [-6.152, 1.723, 20.714], [-1.02, 4.385, 20.728], [-3.583, -0.944, 20.733], [-6.15, -0.943, 20.729]]}, "structure_relaxed_in_r2scan": {"lattice_angstrom": [[0.0, 5.327, 0.0], [-7.689, -2.664, 0.0], [-2.046, -0.956, 38.145]], "species": ["Si", "Si", "Si", "Si", "Si", "Si", "Fe", "Fe", "Fe", "Fe", "Fe", "Fe", "Si", "Si", "Si", "Si", "Si", "C", "C", "C", "C", "C", "Si", "Si", "Si", "Si", "Si", "C", "C", "C", "C", "C", "Si", "Si", "Si", "Si", "Si", "C", "C", "C", "C", "C", "Si", "Si", "Si", "Si", "Si", "C", "C", "C", "C", "C", "Si", "Si", "Si", "Si", "Si", "C", "C", "C", "C", "C", "Si", "Si", "Si", "Si", "Si", "C", "C", "C", "C", "C", "Si", "Si", "Si", "Si", "Si", "C", "C", "C", "C", "C", "Si", "Si", "Si", "Si", "Si", "C", "C", "C", "C", "C", "Si", "Si", "Si", "Si", "Si", "C", "C", "C", "C", "C", "Si", "Si", "Si", "Si", "Si", "Si", "Si", "Si", "Si", "Si", "Fe", "Fe", "Fe", "Fe", "Fe", "Fe", "Si", "Si", "Si", "Si", "Si", "Si", "Si", "Si", "Si", "Si", "Si", "Si", "Fe", "Fe", "Fe", "Fe", "Fe", "Fe", "Si", "Si", "Si", "Si", "Si", "Si"], "cartesian_positions_angstrom": [[-1.539, 2.68, -15.12], [-4.117, 2.684, -15.058], [-6.649, 0.02, -15.06], [-6.659, 2.677, -15.03], [-4.106, 0.015, -15.029], [-1.539, 0.016, -15.01], [-2.83, 1.399, -13.748], [-0.245, 1.397, -13.748], [-0.249, 3.961, -13.735], [-2.827, 3.964, -13.734], [-5.383, 1.352, -13.595], [-5.383, -1.312, -13.591], [-1.539, 2.646, -12.299], [-7.083, 2.69, -12.26], [-3.682, 0.03, -12.258], [-4.219, 2.683, -12.238], [-6.546, 0.022, -12.238], [-3.157, 0.007, -10.412], [-7.608, 2.671, -10.413], [-1.539, 2.639, -10.395], [-6.212, 0.001, -10.361], [-4.554, 2.665, -10.362], [-1.538, 4.443, -9.872], [-4.647, -0.895, -9.742], [-6.119, 1.768, -9.742], [-3.064, 1.765, -9.736], [-0.013, 1.765, -9.736], [-1.538, 4.449, -7.934], [-4.628, -0.889, -7.861], [-6.138, 1.775, -7.861], [-3.068, 1.766, -7.857], [-0.008, 1.766, -7.857], [-0.006, 3.554, -7.262], [-3.07, 3.553, -7.261], [-1.538, 0.877, -7.24], [-4.61, 0.885, -7.229], [-6.156, -1.778, -7.228], [-1.538, 0.881, -5.346], [-6.153, -1.776, -5.34], [-7.694, 0.89, -5.359], [-3.072, 3.553, -5.358], [-4.614, 0.888, -5.34], [-7.692, -0.888, -4.726], [-4.611, -0.888, -4.724], [-6.155, 1.775, -4.724], [-1.538, 4.438, -4.724], [-3.074, 1.776, -4.726], [-7.69, -0.888, -2.836], [-4.614, -0.888, -2.836], [-6.152, 1.776, -2.836], [-1.538, 4.44, -2.836], [-3.076, 1.776, -2.836], [-6.152, 0.0, -2.205], [-3.076, 0.0, -2.205], [-4.614, 2.664, -2.205], [0.0, 0.0, -2.205], [-1.538, 2.664, -2.205], [-6.152, 0.0, -0.312], [-3.076, 0.0, -0.312], [-4.614, 2.664, -0.312], [0.0, 0.0, -0.312], [-1.538, 2.664, -0.312], [-7.69, -0.888, 0.312], [-4.614, -0.888, 0.312], [-6.152, 1.776, 0.312], [-1.538, 4.44, 0.312], [-3.076, 1.776, 0.312], [-7.69, -0.888, 2.199], [-4.614, -0.888, 2.199], [-6.152, 1.776, 2.199], [-1.538, 4.44, 2.199], [-3.076, 1.776, 2.199], [-1.538, 0.888, 2.83], [-6.152, -1.776, 2.83], [-7.69, 0.888, 2.83], [-3.076, 3.552, 2.83], [-4.614, 0.888, 2.83], [-1.536, 0.892, 4.722], [-6.152, -1.778, 4.73], [-7.689, 0.888, 4.719], [-3.078, 3.556, 4.722], [-4.614, 0.888, 4.719], [-7.686, -0.882, 5.355], [-4.616, -0.883, 5.355], [-6.151, 1.768, 5.353], [-1.536, 4.442, 5.343], [-3.078, 1.779, 5.343], [-1.532, 4.443, 7.222], [-3.08, 1.779, 7.222], [-6.15, 1.762, 7.243], [-4.614, -0.88, 7.246], [-7.687, -0.88, 7.246], [-1.549, 2.668, 7.859], [-3.062, 0.005, 7.859], [-7.682, 2.667, 7.859], [-4.619, 2.668, 7.859], [-6.15, -0.009, 7.917], [-7.671, 2.667, 9.733], [-4.63, 2.666, 9.733], [-1.573, 2.666, 9.745], [-3.037, 0.003, 9.745], [-6.15, -0.027, 9.874], [-1.482, 4.435, 10.377], [-3.129, 1.771, 10.377], [-4.533, -0.91, 10.427], [-0.078, 1.754, 10.427], [-6.15, 1.789, 10.422], [-3.541, 1.724, 12.722], [-1.067, 4.387, 12.722], [-0.736, 1.714, 12.76], [-3.871, -0.956, 12.759], [-6.148, 1.77, 12.786], [-2.307, 0.388, 14.089], [-2.3, 3.052, 14.093], [-4.865, 0.43, 14.24], [-7.431, 0.433, 14.245], [-7.441, -2.309, 14.258], [-4.855, 3.015, 14.259], [-6.148, -0.941, 15.515], [-1.03, 1.728, 15.53], [-3.578, -0.937, 15.528], [-3.575, 1.717, 15.547], [-1.032, 4.384, 15.549], [-6.147, 1.727, 15.614], [-1.021, 1.723, 17.892], [-3.58, 1.723, 17.896], [-6.148, 1.724, 17.926], [-1.024, 4.387, 17.899], [-3.586, -0.94, 17.891], [-6.15, -0.94, 17.884], [-2.303, 3.057, 19.316], [-4.866, 3.059, 19.324], [-7.43, -2.271, 19.33], [-2.303, 0.39, 19.317], [-4.866, 0.389, 19.324], [-7.431, 0.39, 19.33], [-1.018, 1.724, 20.74], [-3.584, 1.724, 20.716], [-6.153, 1.724, 20.743], [-1.023, 4.388, 20.753], [-3.583, -0.94, 20.762], [-6.146, -0.94, 20.753]]}}, {"contact_face": "(001)", "contact_strains_percent": [3.0, -5.3], "area_angstrom2": 49.2, "formula": "C54Fe23Si95", "electron_barrier_eV": 0.65, "hole_barrier_eV": 2.49, "interface_energy_J_per_m2": 1.45, "rough_electron_barrier_at_the_opposite_face_eV": 1.13, "k_mesh": [4, 4, 1], "largest_force_eV_per_angstrom": 0.105, "relaxation_settled": true, "thickest_mixed_layer_angstrom": 0.0, "contact_atoms": 64, "contact_atoms_over_3.6_angstrom_from_the_semiconductors": 48, "structure_from_the_learned_potential": {"lattice_angstrom": [[-6.152, 0.0, 0.0], [1.538, -7.991, 0.0], [0.076, 2.327, 38.386]], "species": ["Si", "Si", "Si", "Si", "Si", "Si", "Si", "Fe", "Fe", "Fe", "Fe", "Fe", "Fe", "Fe", "Si", "Si", "Si", "Si", "Si", "Si", "C", "C", "C", "C", "C", "C", "Si", "Si", "Si", "Si", "Si", "Si", "C", "C", "C", "C", "C", "C", "Si", "Si", "Si", "Si", "Si", "Si", "C", "C", "C", "C", "C", "C", "Si", "Si", "Si", "Si", "Si", "Si", "C", "C", "C", "C", "C", "C", "Si", "Si", "Si", "Si", "Si", "Si", "C", "C", "C", "C", "C", "C", "Si", "Si", "Si", "Si", "Si", "Si", "C", "C", "C", "C", "C", "C", "Si", "Si", "Si", "Si", "Si", "Si", "C", "C", "C", "C", "C", "C", "Si", "Si", "Si", "Si", "Si", "Si", "C", "C", "C", "C", "C", "C", "Si", "Si", "Si", "Si", "Si", "Si", "C", "C", "C", "C", "C", "C", "Si", "Si", "Si", "Si", "Si", "Si", "Fe", "Fe", "Si", "Si", "Si", "Si", "Si", "Si", "Si", "Fe", "Fe", "Fe", "Fe", "Fe", "Fe", "Fe", "Si", "Si", "Si", "Si", "Si", "Si", "Si", "Si", "Si", "Si", "Si", "Si", "Si", "Si", "Fe", "Fe", "Fe", "Fe", "Fe", "Fe", "Fe", "Si", "Si", "Si", "Si", "Si", "Si", "Si"], "cartesian_positions_angstrom": [[-1.677, -7.83, -15.094], [-2.95, -5.521, -15.092], [-1.894, -2.112, -15.051], [-4.266, -3.242, -15.044], [-0.544, -4.359, -15.029], [-5.613, -0.993, -15.024], [0.768, -6.671, -14.998], [-1.141, -6.109, -13.749], [-3.478, -7.238, -13.732], [-1.377, -0.424, -13.721], [-4.788, -4.925, -13.705], [-2.415, -3.819, -13.667], [-3.738, -1.535, -13.655], [-0.01, -2.672, -13.57], [-3.049, -5.519, -12.297], [-1.558, -7.814, -12.285], [-0.29, -4.8, -12.24], [-5.91, -0.551, -12.234], [-4.41, -3.09, -12.232], [-1.78, -2.261, -12.232], [-3.078, -5.361, -10.408], [-0.059, -5.258, -10.404], [-6.117, -0.085, -10.4], [-1.528, -7.958, -10.386], [-4.579, -2.734, -10.372], [-1.586, -2.605, -10.366], [-4.639, -6.232, -9.86], [-4.569, -0.924, -9.76], [-1.548, -6.201, -9.748], [-0.018, -3.512, -9.745], [-3.061, -3.585, -9.737], [-1.538, -0.865, -9.731], [-4.629, -6.224, -7.935], [-4.6, -0.902, -7.878], [-1.54, -6.211, -7.87], [-0.009, -3.539, -7.867], [-3.069, -3.567, -7.862], [-1.537, -0.88, -7.857], [-3.084, -7.104, -7.261], [-4.618, -4.45, -7.256], [-0.002, -7.098, -7.241], [-3.069, -1.784, -7.23], [0.005, -1.77, -7.231], [-1.535, -4.442, -7.225], [0.0, -7.101, -5.351], [-1.536, -4.44, -5.341], [-3.08, -7.103, -5.362], [-4.615, -4.445, -5.36], [0.003, -1.775, -5.345], [-3.074, -1.778, -5.345], [-4.614, -6.216, -4.723], [0.002, -3.554, -4.722], [-1.54, -6.217, -4.724], [-3.078, -3.554, -4.722], [-4.613, -0.886, -4.723], [-1.537, -0.887, -4.721], [-4.614, -6.215, -2.836], [0.0, -3.552, -2.836], [-1.538, -6.215, -2.836], [-3.076, -3.552, -2.836], [-4.614, -0.888, -2.836], [-1.538, -0.888, -2.836], [-3.076, -5.327, -2.205], [-4.614, -2.664, -2.205], [0.0, -5.327, -2.205], [-1.538, -2.664, -2.205], [-1.538, -7.991, -2.205], [0.0, 0.0, -2.205], [-3.076, -5.327, -0.312], [-4.614, -2.664, -0.312], [0.0, -5.327, -0.312], [-1.538, -2.664, -0.312], [-1.538, -7.991, -0.312], [0.0, 0.0, -0.312], [-4.614, -6.215, 0.312], [0.0, -3.552, 0.312], [-1.538, -6.215, 0.312], [-3.076, -3.552, 0.312], [-4.614, -0.888, 0.312], [-1.538, -0.888, 0.312], [-4.614, -6.215, 2.199], [0.0, -3.552, 2.199], [-1.538, -6.215, 2.199], [-3.076, -3.552, 2.199], [-4.614, -0.888, 2.199], [-1.538, -0.888, 2.199], [0.0, -7.103, 2.83], [-1.538, -4.44, 2.83], [-3.076, -7.103, 2.83], [-4.614, -4.44, 2.83], [0.0, -1.776, 2.83], [-3.076, -1.776, 2.83], [0.0, -7.1, 4.737], [-1.538, -4.439, 4.731], [-3.074, -7.098, 4.734], [-4.615, -4.439, 4.731], [0.002, -1.774, 4.734], [-3.074, -1.776, 4.73], [-4.613, -6.211, 5.351], [-0.001, -3.553, 5.344], [-1.538, -6.21, 5.354], [-3.077, -3.555, 5.342], [-4.609, -0.883, 5.338], [-1.539, -0.887, 5.343], [-4.603, -0.881, 7.237], [-3.081, -3.559, 7.241], [-1.54, -0.887, 7.246], [-0.002, -3.556, 7.247], [-4.611, -6.214, 7.258], [-1.539, -6.202, 7.263], [-4.614, -2.662, 7.832], [-6.147, -0.004, 7.838], [-1.548, -2.671, 7.851], [-1.53, -7.971, 7.868], [0.005, -5.332, 7.887], [-3.079, -5.325, 7.898], [-4.59, -2.645, 9.699], [-4.587, -7.978, 9.71], [-1.558, -2.675, 9.762], [-1.504, -7.935, 9.801], [0.015, -5.328, 9.819], [-3.078, -5.317, 9.839], [-4.554, -0.857, 10.294], [-1.531, -0.897, 10.328], [0.001, -3.538, 10.333], [-3.081, -3.533, 10.425], [-4.598, -6.239, 10.447], [-1.527, -6.148, 10.496], [-4.753, -2.588, 11.791], [-0.006, -0.264, 11.803], [-1.574, -5.548, 12.894], [-2.9, -3.176, 12.991], [-4.047, -6.517, 13.024], [0.816, -4.344, 13.04], [-0.502, -2.081, 13.045], [-4.208, -0.816, 13.045], [-0.262, -7.806, 13.092], [-1.062, -3.784, 14.403], [-3.421, -4.909, 14.447], [-4.76, -2.623, 14.456], [-2.1, -7.172, 14.471], [-6.084, -0.311, 14.47], [0.267, -6.023, 14.476], [-2.347, -1.494, 14.554], [-0.479, -2.06, 15.829], [-5.312, -4.317, 15.838], [-4.221, -0.905, 15.848], [-3.992, -6.608, 15.849], [-1.578, -5.462, 15.86], [-0.248, -7.744, 15.859], [-2.919, -3.209, 15.861], [-4.218, -0.919, 18.185], [-0.255, -7.756, 18.191], [-3.992, -6.619, 18.188], [-2.899, -3.206, 18.195], [-0.478, -2.059, 18.179], [-1.576, -5.476, 18.194], [-5.312, -4.338, 18.188], [-2.343, -1.482, 19.574], [-6.08, -0.343, 19.586], [-2.129, -7.195, 19.582], [-1.023, -3.764, 19.593], [-4.765, -2.627, 19.598], [0.293, -6.048, 19.598], [-3.448, -4.912, 19.595], [-4.213, -0.907, 20.992], [-0.261, -7.768, 20.988], [-3.999, -6.628, 21.005], [-2.892, -3.186, 20.974], [-0.475, -2.044, 21.002], [-1.583, -5.484, 20.974], [-5.311, -4.336, 21.02]]}, "structure_relaxed_in_r2scan": {"lattice_angstrom": [[-6.152, 0.0, 0.0], [1.538, -7.991, 0.0], [0.084, 2.32, 38.417]], "species": ["Si", "Si", "Si", "Si", "Si", "Si", "Si", "Fe", "Fe", "Fe", "Fe", "Fe", "Fe", "Fe", "Si", "Si", "Si", "Si", "Si", "Si", "C", "C", "C", "C", "C", "C", "Si", "Si", "Si", "Si", "Si", "Si", "C", "C", "C", "C", "C", "C", "Si", "Si", "Si", "Si", "Si", "Si", "C", "C", "C", "C", "C", "C", "Si", "Si", "Si", "Si", "Si", "Si", "C", "C", "C", "C", "C", "C", "Si", "Si", "Si", "Si", "Si", "Si", "C", "C", "C", "C", "C", "C", "Si", "Si", "Si", "Si", "Si", "Si", "C", "C", "C", "C", "C", "C", "Si", "Si", "Si", "Si", "Si", "Si", "C", "C", "C", "C", "C", "C", "Si", "Si", "Si", "Si", "Si", "Si", "C", "C", "C", "C", "C", "C", "Si", "Si", "Si", "Si", "Si", "Si", "C", "C", "C", "C", "C", "C", "Si", "Si", "Si", "Si", "Si", "Si", "Fe", "Fe", "Si", "Si", "Si", "Si", "Si", "Si", "Si", "Fe", "Fe", "Fe", "Fe", "Fe", "Fe", "Fe", "Si", "Si", "Si", "Si", "Si", "Si", "Si", "Si", "Si", "Si", "Si", "Si", "Si", "Si", "Fe", "Fe", "Fe", "Fe", "Fe", "Fe", "Fe", "Si", "Si", "Si", "Si", "Si", "Si", "Si"], "cartesian_positions_angstrom": [[-1.682, -7.826, -15.093], [-2.964, -5.513, -15.094], [-1.894, -2.114, -15.059], [-4.292, -3.231, -15.055], [-0.547, -4.36, -15.037], [-5.637, -0.989, -15.036], [0.756, -6.671, -15.013], [-1.165, -6.098, -13.756], [-3.479, -7.242, -13.755], [-1.384, -0.426, -13.744], [-4.799, -4.924, -13.74], [-2.444, -3.808, -13.684], [-3.747, -1.531, -13.667], [-0.018, -2.676, -13.57], [-3.059, -5.51, -12.311], [-1.549, -7.818, -12.294], [-0.277, -4.811, -12.248], [-5.912, -0.552, -12.25], [-4.413, -3.086, -12.245], [-1.773, -2.273, -12.241], [-3.071, -5.355, -10.41], [-0.052, -5.256, -10.407], [-6.11, -0.081, -10.408], [-1.521, -7.953, -10.388], [-4.572, -2.729, -10.372], [-1.584, -2.603, -10.365], [-4.629, -6.23, -9.862], [-4.563, -0.918, -9.764], [-1.545, -6.198, -9.756], [-0.013, -3.51, -9.75], [-3.059, -3.582, -9.738], [-1.535, -0.863, -9.737], [-4.628, -6.223, -7.93], [-4.597, -0.901, -7.876], [-1.538, -6.208, -7.87], [-0.008, -3.536, -7.866], [-3.066, -3.565, -7.858], [-1.536, -0.876, -7.856], [-3.081, -7.104, -7.267], [-4.617, -4.448, -7.262], [-0.002, -7.097, -7.245], [-3.067, -1.783, -7.234], [0.005, -1.769, -7.236], [-1.534, -4.441, -7.229], [0.001, -7.102, -5.349], [-1.535, -4.442, -5.34], [-3.079, -7.104, -5.362], [-4.614, -4.447, -5.359], [0.003, -1.776, -5.345], [-3.073, -1.78, -5.343], [-4.614, -6.217, -4.726], [0.003, -3.554, -4.725], [-1.539, -6.217, -4.727], [-3.076, -3.555, -4.725], [-4.612, -0.887, -4.726], [-1.536, -0.888, -4.724], [-4.614, -6.215, -2.836], [0.0, -3.552, -2.836], [-1.538, -6.215, -2.836], [-3.076, -3.552, -2.836], [-4.614, -0.888, -2.836], [-1.538, -0.888, -2.836], [-3.076, -5.327, -2.205], [-4.614, -2.664, -2.205], [0.0, -5.327, -2.205], [-1.538, -2.664, -2.205], [-1.538, -7.991, -2.205], [0.0, 0.0, -2.205], [-3.076, -5.327, -0.312], [-4.614, -2.664, -0.312], [0.0, -5.327, -0.312], [-1.538, -2.664, -0.312], [-1.538, -7.991, -0.312], [0.0, 0.0, -0.312], [-4.614, -6.215, 0.312], [0.0, -3.552, 0.312], [-1.538, -6.215, 0.312], [-3.076, -3.552, 0.312], [-4.614, -0.888, 0.312], [-1.538, -0.888, 0.312], [-4.614, -6.215, 2.199], [0.0, -3.552, 2.199], [-1.538, -6.215, 2.199], [-3.076, -3.552, 2.199], [-4.614, -0.888, 2.199], [-1.538, -0.888, 2.199], [0.0, -7.103, 2.83], [-1.538, -4.44, 2.83], [-3.076, -7.103, 2.83], [-4.614, -4.44, 2.83], [0.0, -1.776, 2.83], [-3.076, -1.776, 2.83], [-0.0, -7.1, 4.732], [-1.538, -4.437, 4.726], [-3.075, -7.098, 4.729], [-4.614, -4.439, 4.727], [0.0, -1.774, 4.73], [-3.076, -1.775, 4.727], [-4.613, -6.21, 5.354], [-0.0, -3.551, 5.348], [-1.539, -6.207, 5.353], [-3.076, -3.551, 5.346], [-4.612, -0.882, 5.346], [-1.54, -0.884, 5.348], [-4.609, -0.877, 7.238], [-3.078, -3.552, 7.236], [-1.542, -0.879, 7.243], [0.002, -3.549, 7.242], [-4.61, -6.21, 7.252], [-1.54, -6.198, 7.25], [-4.609, -2.654, 7.85], [-6.151, 0.005, 7.863], [-1.544, -2.662, 7.856], [-1.536, -7.963, 7.873], [0.004, -5.326, 7.886], [-3.079, -5.317, 7.898], [-4.585, -2.639, 9.713], [-4.604, -7.966, 9.731], [-1.542, -2.66, 9.756], [-1.52, -7.922, 9.795], [0.016, -5.317, 9.798], [-3.077, -5.305, 9.817], [-4.564, -0.849, 10.317], [-1.556, -0.885, 10.35], [0.01, -3.536, 10.351], [-3.063, -3.529, 10.423], [-4.6, -6.213, 10.471], [-1.527, -6.131, 10.5], [-4.702, -2.61, 11.793], [-0.032, -0.255, 11.806], [-1.577, -5.567, 12.918], [-2.882, -3.2, 13.003], [-4.067, -6.515, 13.005], [0.818, -4.384, 12.996], [-0.491, -2.076, 13.028], [-4.228, -0.854, 13.048], [-0.274, -7.824, 13.096], [-1.065, -3.793, 14.363], [-3.419, -4.941, 14.451], [-4.774, -2.656, 14.447], [-2.091, -7.214, 14.448], [-6.082, -0.329, 14.467], [0.273, -6.034, 14.488], [-2.346, -1.516, 14.569], [-0.478, -2.084, 15.83], [-5.305, -4.341, 15.848], [-4.222, -0.93, 15.845], [-3.991, -6.632, 15.852], [-1.576, -5.484, 15.847], [-0.256, -7.764, 15.865], [-2.909, -3.237, 15.86], [-4.223, -0.929, 18.188], [-0.258, -7.766, 18.197], [-3.991, -6.63, 18.194], [-2.903, -3.214, 18.196], [-0.48, -2.071, 18.182], [-1.576, -5.485, 18.193], [-5.314, -4.347, 18.195], [-2.347, -1.494, 19.575], [-6.082, -0.355, 19.586], [-2.13, -7.206, 19.586], [-1.028, -3.773, 19.602], [-4.766, -2.638, 19.602], [0.287, -6.058, 19.599], [-3.444, -4.923, 19.596], [-4.214, -0.918, 21.011], [-0.263, -7.78, 21.007], [-4.004, -6.637, 21.022], [-2.893, -3.2, 20.996], [-0.476, -2.058, 21.022], [-1.584, -5.498, 20.997], [-5.312, -4.349, 21.037]]}}], "notes_on_the_results": {"notes": ["the search could add or remove atoms at the chemical potentials given, as if from a reservoir, and the interface energy includes what that gained; had the two crystals been their only source, with pure elements left over, the same cells would give 1.36 J/m², or less if those elements reacted in turn"]}, "run_times": ["structure search with the learned potential PET-MAD, 4 runs (111 to 182 atoms): 484 to 1,398 s each on 16 vCPUs (AMD EPYC, Intel Xeon).", "r²SCAN relaxation in our DFT code, 3 runs (142 to 182 atoms): 107 to 265 s each on 16 vCPUs (Intel Xeon).", "r²SCAN single point in our DFT code (182 atoms): 906 s on 16 vCPUs (AMD EPYC).", "r²SCAN single point in our DFT code, 2 runs (142 to 172 atoms): 108 to 115 s each on 16 vCPUs (AMD EPYC)."]}